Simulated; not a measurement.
{"formula": "InGa3P4", "space_group": "P-43m", "property": "Bader charges", "method": {"name": "r²SCAN, with Bader's analysis of the density", "program": "our DFT code", "known_error": "In our tests on over 100 crystals, our DFT code's and VASP's mean charges of an element differed by 0.01 e in the median, and by about 0.3 e at most, in perchlorates, where our DFT code's match a calculation with all the electrons."}, "notes": ["A Bader charge is not an oxidation state: in a salt it's usually smaller, and in an alloy it also counts how the atoms share the space.", "Our own script averages the atoms' charges, and gives any maximum of the density on a bond between two like atoms of a non-metal or metalloid to those atoms.", "The remaining notes are on the crystal's structure and ground state.", "The gap in r²SCAN is typically 20 to 30% too narrow, by our tests."], "structure": {"cell": {"a": 5.566}, "sites": [["In", "1a", 0, 0, 0], ["Ga", "3c", 0, 0.5, 0.5], ["P", "4e", 0.2602, 0.2602, 0.2602]], "relaxed_in": "r²SCAN", "starting_structure": "an ordered model of a disordered alloy, made by putting other elements into a structure from the Materials Project or the Crystallography Open Database and relaxing it with the learned potential PET-OMat"}, "values": {"mean_charges_e": {"In": 0.94, "Ga": 0.92, "P": -0.92}, "mean_basin_volumes_Å3": {"In": 20.4, "Ga": 15.1, "P": 26.7}}, "ground_state": {"method": "r²SCAN", "program": "our DFT code", "energy_above_hull_meV_per_atom": 25, "magnetic_order": "none"}, "run_times": {"this_property": ["Our DFT code, r²SCAN single point with Bader charges (8 atoms, 256 k-points): 7 s on 4 vCPUs (AMD EPYC)."]}}